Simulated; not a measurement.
{"formula": "HoCuS2", "space_group": "Pnma", "property": "elastic stiffness", "method": {"name": "r²SCAN, from the stresses under strains of about 1% with the atoms relaxed, at 0 K", "program": "our DFT code", "known_error": "In our tests of r²SCAN on semiconductors and insulators without moments, the bulk modulus was typically 6% from the measured one (167 crystals), and the shear modulus 4%, mostly too high (57)."}, "notes": ["The constants are the independent ones, in Voigt's notation, with x along a and y in the plane of a and b.", "The first three moduli are a polycrystal's, as Hill's means of Reuss's and Voigt's bounds, and they give the sound speeds and the Debye temperature. The hydrostatic bulk modulus is a single crystal's, in the limit of zero pressure. The minimum conductivity is Cahill's estimate of what vibrations alone would carry in the same solid fully disordered, at high temperature, and isn't the crystal's.", "An elastically stable crystal can still have unstable vibrations.", "With 4f held in the core, any softening from those electrons' order or their response to a strain is left out. In our tests on 19 such crystals of trivalent lanthanides, eight of them elements, the bulk modulus was typically 4% from the measured one.", "The remaining notes are on the crystal's structure and ground state.", "Ho is calculated as trivalent, with its 4f electrons held in the core, so their moment and levels are left out. Its PAW file is pslibrary's, regenerated with an added f projector that was set by agreement with VASP.", "r²SCAN puts Cu's and Ag's filled d levels too high, so such a compound's gap is typically 0.6 to 1.1 eV too narrow, and can close."], "values": {"bulk_modulus_GPa": 79.8, "shear_modulus_GPa": 33.9, "young_modulus_GPa": 89.0, "poisson_ratio": 0.31, "elastically_stable": true, "elastic_constants_GPa": {"C11": 116, "C12": 48.3, "C13": 63.8, "C22": 140, "C23": 50.6, "C33": 140, "C44": 25.5, "C55": 45.2, "C66": 26.5}, "density_g_per_cm3": 5.96, "hydrostatic_bulk_modulus_GPa": 79.5, "bulk_modulus_bounds_GPa": [79.5, 80.1], "shear_modulus_bounds_GPa": [32.8, 35.0], "universal_anisotropy_index": 0.34, "bulk_over_shear_modulus": 2.36, "young_moduli_along_x_y_z_GPa": [81.7, 114, 100.0], "linear_compressibilities_along_x_y_z_per_TPa": [5.04, 4.21, 3.33], "longitudinal_sound_speed_km_per_s": 4.58, "transverse_sound_speed_km_per_s": 2.38, "mean_sound_speed_km_per_s": 2.67, "debye_temperature_K": 291, "minimum_lattice_thermal_conductivity_W_per_m_K": 0.7}, "structure": {"cell": {"a": 13.345, "b": 3.925, "c": 6.225}, "sites": [["Ho", "4c", 0.1342, 0.25, 0.0009], ["Cu", "4c", 0.4562, 0.25, 0.1225], ["S", "4c", 0.2965, 0.25, 0.258], ["S", "4c", 0.4606, 0.25, 0.7452]], "relaxed_in": "r²SCAN", "starting_structure": "a measured one from the Crystallography Open Database"}, "ground_state": {"method": "r²SCAN", "program": "our DFT code", "energy_above_hull_meV_per_atom": 0, "magnetic_order_without_4f_moments": "none"}, "run_times": {"this_property": ["Our DFT code, r²SCAN relaxation in a fixed cell for the elastic constants, 7 runs (16 atoms, 64 k-points): from 15 s (3 steps) to 30 s (5 steps) on 16 vCPUs (AMD EPYC), summing to 2.8 min."]}}